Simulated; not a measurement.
{"formula": "Cu3WO6", "space_group": "Pa-3", "property": "lattice thermal conductivity", "of": {"temperature_K": 600}, "method": {"name": "the phonons' Boltzmann equation with three-phonon, four-phonon and isotope scattering but none by spins, and wave-like tunnelling between branches, on forces from r²SCAN", "program": "The DFT code, phono3py 4.13 and FourPhonon 1.3, with our own scripts for the force constants", "known_error": "In our tests near 300 K, some in PBEsol, crystals that were too anharmonic for this method or had imaginary modes came out at 0.3 to 4 times the measured value."}, "notes": ["The forces are those of the antiferromagnetic state that was calculated, at 0 K. Heat that the spins carry is left out, and so is their scattering of phonons. That scattering would lower the lattice's part, above all where the spins are disordered. In our test at 300 K, MnF₂, MnO and MnTe, and NiO and Fe₂O₃ with a U, came out at 0.7 to 1.4 times their measured conductivities, but Cr₂O₃ at 3.4 times.", "Wavevectors q are in the reciprocal axes of the conventional cell.", "The values leave out spin–orbit coupling.", "The remaining notes are on the crystal's structure and ground state.", "r²SCAN can choose the wrong magnetic order, or give one to a crystal that really has none."], "caution": "Some of these results are doubtful; see the notes after them.", "values": {"conductivity_W_per_m_K": null}, "structure": {"cell": {"a": 9.777}, "sites": [["Cu", "24d", 0.0969, 0.2481, 0.8602], ["W", "8c", 0.384, 0.384, 0.384], ["O", "24d", 0.0385, 0.1951, 0.5552], ["O", "24d", 0.09, 0.7193, 0.6965]], "relaxed_in": "r²SCAN", "starting_structure": "a measured one from the Crystallography Open Database"}, "ground_state": {"method": "r²SCAN", "program": "dft", "energy_above_hull_meV_per_atom": 32, "magnetic_order": "antiferromagnetic"}, "notes_on_the_results": {"notes": ["The conductivity isn't settled, since at 600 K the calculated widths of its phonons are on average 15.5% of their frequencies, counting none as over 100%, and we trust this perturbation theory only up to 8%. Without four-phonon scattering, whose calculated rates are unsure once they are so high, the mean width would be 9.4%. The fitted force constants give no imaginary phonon.", "The solution itself came to 0.92 W/(m K), as a mean over directions. That and the figures below may be far off, and count as no values. In our tests, crystals that were too anharmonic mostly came out at 0.4 to 0.9 times their measured conductivities, but CuI at 4 times. The force constants were fitted to the forces in 18 randomly displaced supercells, with Born charges found by perturbation theory with PBEsol+U, on the crystal as relaxed in that, with a U of 7 eV on Cu and 6.2 eV on W.", "The heat capacity is 3.29 MJ/(m³ K). In displacements as large as classical thermal motion's, the cubic forces are 25% of the harmonic ones. The strongest bonds set that figure, which says little of a loosely held atom. Over all the modes, most of which carry little heat, the phonons' widths are on average 15.5% of their frequencies, and would be 9.4% without four-phonon scattering. Four-phonon collisions make 40% of the scattering of those that carry the heat.", "Half of the heat is carried by phonons below 29 cm⁻¹, and nine tenths below 117, in a spectrum that reaches 865 and whose widest gap runs from 621 to 733. Half is carried by free paths of over 13 nm, in modes that hold 0.11% of the heat capacity. Half is carried by phonons that are faster than 2.8 km/s, and half by those that live longer than 3.3 ps. These medians follow whichever modes still carry the heat, so more scattering can raise them.", "By frequency, in steps of 25 cm⁻¹ from zero, the shares of the heat are 32, 40, 8, 7, 2, 1, 1, 0, 1 and 1%, with 5% above 250. By branch, counted from the lowest at each wavevector, the first 6 carry 19, 42, 11, 0, 0 and 1%, and the other 234 together 26%.", "These are the 8 modes with the largest shares of the heat on this mesh of 125 wavevectors, each with its number of equivalent wavevectors, its frequency, speed and lifetime, and their joint share: branch 2 at q = (1/5, 0, 0), ×6, 21 cm⁻¹, 3.0 km/s, 20 ps, 22.8%; branch 2 at q = (1/5, 1/5, 0), ×12, 29 cm⁻¹, 2.9 km/s, 7.5 ps, 13.8%; branch 3 at q = (1/5, 0, 0), ×6, 37 cm⁻¹, 5.1 km/s, 3.3 ps, 11.1%; branch 1 at q = (1/5, 0, 0), ×6, 20 cm⁻¹, 2.9 km/s, 8.5 ps, 9.3%; branch 1 at q = (1/5, 1/5, 0), ×12, 27 cm⁻¹, 2.7 km/s, 2.5 ps, 4.1%; branch 11 at q = (1/5, 1/5, 1/5), ×8, 64 cm⁻¹, 4.3 km/s, 1.4 ps, 3.5%; branch 2 at q = (1/5, 1/5, 1/5), ×8, 33 cm⁻¹, 2.5 km/s, 2.4 ps, 2.0%; branch 1 at q = (1/5, 1/5, 1/5), ×8, 33 cm⁻¹, 2.5 km/s, 2.4 ps, 2.0%. The modes nearest Γ also stand for the longer waves that the mesh misses, so their shares, and those of the lowest frequencies, depend on the mesh. The four-phonon rates are sampled at random, so the lifetime and share of a mode that is scattered mostly that way can be far off.", "It would be 29% higher without four-phonon scattering, the same with one isotope of each element, and the same by relaxation times. Tunnelling between modes gives 67% of it, or 0.62 W/(m K), which is left out of the shares of the heat above. Our own correction for the longest sound waves, which phono3py's mesh samples poorly, gives 8% of the conductivity. In grains of 100 nm, whose walls scatter every phonon, it is 0.86 W/(m K), or 93% as much. Of the heat in those grains, tunnelling aside, half is carried below 34 cm⁻¹ and nine tenths below 163, and the lowest three branches carry 66%. Tunnelling isn't calculated again for the mean values without four-phonon scattering, with one isotope of each element and in grains, but is held at 0.62 W/(m K).", "By the fitted force constants, the lowest optical mode at Γ is 50 cm⁻¹, with 88% of its kinetic energy on Cu; and the lowest mode of the waves that double the cell, at X, is 44 cm⁻¹, moving the atoms mostly across the wavevector, with 65% of its kinetic energy on Cu, 25% on W and 10% on O.", "At 600 K its phonons are strongly damped. Heat then also shifts their frequencies, which is left out, and can change the value by a third or more.", "A separate calculation of its harmonic spectrum, by frozen waves, found no imaginary mode at its own wavevectors.", "The remaining notes are on the crystal's structure and ground state.", "Without a U, the gap in r²SCAN of a compound with moments on an open d shell can be several times too narrow."]}, "run_times": {"this_property": ["Drawing of randomly displaced supercells: 6 s on 4 vCPUs (Intel Xeon).", "r²SCAN single point, 22 runs (spin-polarised): from 2.7 min (320 atoms, 2 k-points) to 12 min (400 atoms, 4 k-points) on 16 vCPUs (AMD EPYC), summing to 2.2 h.", "PBEsol+U single point, 3 runs (80 atoms, spin-polarised): from 40 s (3×3×3 k-mesh) to 1.7 min (54 k-points) on 16 vCPUs (AMD EPYC), summing to 3.1 min.", "PBEsol+U search for the lowest filling of the orbitals (80 atoms, 4 k-points, spin-polarised, light settings): 2.9 min on 4 vCPUs (AMD EPYC).", "PBEsol+U relaxation (80 atoms, 3×3×3 k-mesh, spin-polarised, 7 steps): 99 s on 16 vCPUs (AMD EPYC).", "PBEsol+U single point with band energies, 2 runs (80 atoms, 54 k-points, spin-polarised): 2.1 min (bands at 15 k-points) and 2.5 min (bands at 20 k-points) on 16 vCPUs (AMD EPYC).", "PBEsol+U DFPT permittivity and Born charges with their ground state (80 atoms, 3×3×3 k-mesh, 4×4×4 k-mesh for the field's response in a reduced basis, spin-polarised): 16 min on 32 vCPUs (AMD EPYC).", "phono3py and FourPhonon, phonon Boltzmann transport with three-phonon scattering and randomly sampled four-phonon processes, after a fit of force constants to given forces (80 atoms, 125 three-phonon q-points): 12 min on 32 vCPUs (Intel Xeon).", "Together these used 53 vCPU-hours."]}}